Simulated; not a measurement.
{"property": "capture of carriers at a defect's level", "host": "α-Al₂O₃", "formula": "Al2O3", "space_group": "R-3c", "defect": "Ge on a site of Al next to a vacancy of O", "symbol": "Ge_Al–v_O", "level": "(-1/-2)", "series": ["Capture at the levels of Ge_Al–v_O in α-Al₂O₃", "Capture at the (-1/-2) level of Ge_Al in α-Al₂O₃, alone and with a neighbouring defect", "Capture at the (-1/-2) level of v_O in α-Al₂O₃, alone and with a neighbouring defect"], "method": "Every value is calculated by DFT, and not measured, in our plane-wave PAW DFT code. Each is under its method's name: the screened hybrid HSE06; DD-r²SCAN, which is r²SCAN with a share of 1/ε∞ = 0.322 of unscreened exact exchange; the middle-range hybrid HISS; or plain r²SCAN, whose gap is too narrow. The cell has 190 sites, on r²SCAN's lattice, with one mean-value k-point and smooth cutoffs centred on 510 eV (HSE06 and HISS) and 540 eV (DD-r²SCAN and r²SCAN). Each charge's start came from a search of many sites, shapes and spins in r²SCAN and HSE06, on an earlier build. HSE06 relaxed those starts. To find two states that a downhill path joins, one charge's structure is then given the other charge and relaxed. Each method relaxed both states at those spins, and followed each along the line through the minima, with closed shells kept unpolarised. Lower electronic states were searched for at both minima's structures, and not at the other points. The points take a looser SCF tolerance than the default, which moved a test's energy by under 0.2 meV. Where the carrier leaves its orbital on the defect, the difference of the two curves is extended as a straight line. Levels have Kumagai and Oba's correction (Phys. Rev. B 89, 195205), and count from that method's own band edges. The ions beyond the cell are added, as a second vibration that a point charge displaces, to the relaxation energies, Huang–Rhys factors, light, barriers and cross-sections. Cross-sections follow Alkauskas, Yan and Van de Walle (Phys. Rev. B 90, 075202), on each method's anharmonic curves. All take HSE06's electron–phonon coupling with the bands within 26 meV of the edge, uncorrected for the cell's charge, and a point charge's Sommerfeld factor at HSE06's harmonic mean mass. That analysis is by our own code. There is no spin–orbit coupling, dispersion term, vibrational entropy or narrowing of the gap by vibrations.", "lab_check": {"result": "This kind missed most of the marks that were set before it was compared with measurements. Only its levels passed. The figures are HSE06's, mostly for Si, Ge and GaN, and no gate oxide or silicon nitride was checked.", "levels": "Passed in HSE06 and DD-r²SCAN, and missed in the other two. 55 of 57 were found, and missed by 0.13 eV on average (10% of the gap), and by up to 0.67. DD-r²SCAN's missed by 0.13, HISS's by 0.18 and r²SCAN's by 0.28. Differences within a host missed by 0.14 eV, which is 90% of their mean size, though those over 0.2 eV had the right sign in 93% of pairs. The only three in oxides (Ga₂O₃ and ZnO) were all about 0.4 eV too shallow (34 to 71% of their depth). HSE06's gaps of GaN and AlN are 8% too narrow, and the other hybrids' 5 to 16% too wide. Oxides' gaps may be further off.", "relaxation_energies": "Missed. 20 were too large by 0.17 eV on average (53% of the measured mean), as an offset and not a factor, and the other hybrids' were larger still. In GaN about 0.07 eV of that comes from how the measured ones are defined. Changes within a host were good to 28%, and those over 0.1 eV had the right sign in 96% of pairs. Ten phonon energies were 37% too low, largely as they leave out the ions beyond the cell.", "light": "Missed. All 16 energies were too low, by 0.45 eV on average (17%; DD-r²SCAN's missed by 12% and HISS's by 11%) and by up to 1.3 in ZnO, though changes over 0.2 eV within a host all had the right sign. Ten widths in GaN were within 11% on average, but their order was unreliable.", "cross_sections": "Missed badly. 30 of 44 got a value. The 16 that release under three times their relaxation energy were off by a median factor of 10, and by up to 10⁵. The other 14 were off by a median factor of about 6,000, and by up to 10¹⁰ or more, nearly all too low, as were all 7 at attractive centres.", "barriers": "Missed. The cross-sections' own had a value for only 11, which missed by 0.02 eV on average, or as much as their size. Of the 16 classical barriers on the curves, 8 were under 0.1 eV, and the rest were 0.12 to 2.3 eV. So a high barrier or a small cross-section here doesn't show that the real capture is slow."}, "known_error": "A random sample, of 69 levels of 25 defects, was repeated in HSE06 in a cell about twice as large, at one k-point. In gaps over 2 eV the levels moved by 0.3% of the gap on average, the relaxation energies by 1.5% of their mean and the barriers by 5% of theirs. In narrower gaps those were 1.3%, 7% and 27%, the last mostly in a few cases. Cross-sections typically moved under twofold, but at worst by over 10⁵ (in Ge). By the later, fuller set of those repeats, about one in nine distances between the minima, and one in seven Huang–Rhys factors, moved by 10% or more. Searching 26 crossings in all coordinates changed their barriers by about 20% of their mean, and lowered 5 by over 0.1 eV. In a small cell, VASP's HSE06 repeated 172 sums of the two relaxation energies to 0.3% of their mean in the wider gaps, and to 0.5% in the narrower. In one more it ended in another electronic state, and was 55% higher. A barrier that rests on an extended curve is rough. Searching 61 defects again, with three times the random moves, found a lower state at 7 of their 183 stable charges (4%).", "definitions": "Q is the mass-weighted distance along the straight line from the higher charge's minimum (x = 0) to the lower's (x = 1). A charge's relaxation energy is its energy at the other's structure above its own minimum. Its phonon energy is from the cell's curvature along Q about that minimum, and its Huang–Rhys factor counts the phonons in its relaxation. A barrier on the curves is the least classical energy at which the two states meet, with the carrier at its band's edge. Tunnelling or a crossing off the line can make a real activation energy far lower, and a repulsive centre's field adds to it. Marcus's is (released − λ)²/4λ, for the mean relaxation energy λ, where the two are within twofold. A capture is inverted if it releases more than the final charge's relaxation energy. Light's energies are vertical ones, between the level and that band's edge. They're given where they lie in the gap and both charges keep the carrier on the defect, and don't show that it glows. A width is at half height, for a Gaussian. It takes one vibration along the line for all those in the cell, and so is narrower than they would give wherever soft and stiff ones both take part. A cross-section is for direct capture by many phonons alone, into one final structure, and is the coefficient over √(3kT/m), with the density-of-states mass. It leaves out capture through excited or hydrogen-like states, other vibrations, Auger capture and light, so a real one can be far larger. The carrier is taken to be in its band, though many oxides trap holes by themselves. A host's atom between the sites, with an empty site beside it, has sometimes just swung aside by about 1 Å, with its bonds whole. A small v is a vacancy.", "notes_with_values_in_HSE06_unless_they_name_another_method": ["Some of these results are doubtful; see the notes after them."], "band_gap_eV": {"HSE06": 8.11, "DD-r²SCAN": 10.15, "HISS": 9.45, "r²SCAN": 7.15}, "level_above_valence_band_eV": {"HSE06": 6.64, "DD-r²SCAN": 7.38, "HISS": 7.1, "r²SCAN": 5.8}, "distance_between_the_minima_u½Å": {"HSE06": 7.2, "DD-r²SCAN": 6.97, "HISS": 7.16, "r²SCAN": 7.22}, "longest_move_of_an_atom_Å": {"HSE06": 0.76, "DD-r²SCAN": 0.74, "HISS": 0.76, "r²SCAN": 0.76}, "part_of_each_relaxation_energy_from_ions_beyond_the_cell_eV": 0.39, "states": [{"charge": -1, "net_spin_μB": 0, "structure_in_HSE06": "One Ge lies 0.41 Å from a 6-fold site of Al, with 5 O at 2.09 to 2.51 Å. A 4-fold site of O is empty, 1.52 Å from the Ge.", "relaxation_energy_eV": {"HSE06": 1.61, "DD-r²SCAN": 1.44, "HISS": 1.49, "r²SCAN": 1.59}, "phonon_energy_meV": {"HSE06": 25, "DD-r²SCAN": 26, "HISS": 26, "r²SCAN": 25}, "Huang_Rhys_factor": {"HSE06": 52.0, "DD-r²SCAN": 44.0, "HISS": 46.0, "r²SCAN": 51.0}}, {"charge": -2, "net_spin_μB": 1, "structure_in_HSE06": "One Ge lies 0.79 Å from a 4-fold site of O, with 4 O at 2.12 to 2.68 Å and 3 Al at 2.34 to 2.68 Å. A 6-fold site of Al is empty, 1.11 Å from the Ge.", "relaxation_energy_eV": {"HSE06": 2.13, "DD-r²SCAN": 2.41, "HISS": 2.42, "r²SCAN": 2.11}, "phonon_energy_meV": {"HSE06": 26, "DD-r²SCAN": 27, "HISS": 27, "r²SCAN": 26}, "Huang_Rhys_factor": {"HSE06": 70.0, "DD-r²SCAN": 78.0, "HISS": 78.0, "r²SCAN": 70.0}}], "electron_capture": {"reaction": "Ge_Al–v_O(-1) + e⁻ → Ge_Al–v_O(-2)", "centre": "repulsive", "energy_released_eV": {"HSE06": 1.47, "DD-r²SCAN": 2.76, "HISS": 2.35, "r²SCAN": 1.35}, "barrier_rests_on_an_extended_curve_in": "DD-r²SCAN", "barrier_on_the_curves_eV": {"HSE06": 0.07, "DD-r²SCAN": 0.02, "HISS": 0.0}, "Marcus's_barrier_eV": {"HSE06": 0.02, "DD-r²SCAN": 0.09, "HISS": 0.02, "r²SCAN": 0.03}, "emitted_light_eV": {"DD-r²SCAN": 0.36}, "absorbed_light_that_frees_the_carrier_eV": {"HSE06": 3.08, "DD-r²SCAN": 4.21, "HISS": 3.84, "r²SCAN": 2.93}, "doubts_on_the_cross_section": "In HSE06, DD-r²SCAN and r²SCAN the curves cross close to the minimum at which the coupling was taken, where a coupling that is linear in the move vanishes, so the cross-section may be off tenfold or more, mostly by being too small.", "direct_multiphonon_cross_section_at_300_K_cm²": {"HSE06": 2.2e-18, "DD-r²SCAN": 3.4e-18, "r²SCAN": 1.3e-18}, "its_range_among_the_hybrids_in_decades": 0.2, "in_HSE06": {"coupling_eV_per_u½Å": 0.055, "coupling_taken_at": "Ge_Al–v_O(-1)", "Sommerfeld_factor_at_300_K": 0.011, "coefficient_at_300_K_cm³_per_s": 4.1e-11, "cross_section_cm²": {"150 K": 1.9e-19, "450 K": 6.7e-18}, "its_activation_energy_near_300_K_eV": 0.08}}, "hole_capture": {"reaction": "Ge_Al–v_O(-2) + h⁺ → Ge_Al–v_O(-1)", "centre": "attractive", "energy_released_eV": {"HSE06": 6.64, "DD-r²SCAN": 7.38, "HISS": 7.1, "r²SCAN": 5.8}, "barrier_on_the_curves_eV": {"HSE06": "not found, as the level stops moving", "DD-r²SCAN": "not found, as the level stops moving", "HISS": "not found, as the level stops moving", "r²SCAN": "not found, as the level stops moving"}, "Marcus's_barrier_eV": {"HSE06": "over 2.5", "DD-r²SCAN": "over 2.5", "HISS": "over 2.5", "r²SCAN": 2.12}, "emitted_light_eV": {"HSE06": 5.03, "DD-r²SCAN": 5.94, "HISS": 5.61, "r²SCAN": 4.22}, "absorbed_light_that_frees_the_carrier_eV": {"DD-r²SCAN": 9.79}, "no_cross_section": "The curves give none."}, "agreement_between_methods": {"the_level_lies": {"in the gap's upper half": "HSE06, DD-r²SCAN, HISS and r²SCAN"}, "the_electron's_capture_is": {"not inverted": "HSE06, HISS and r²SCAN", "inverted": "DD-r²SCAN"}, "the_hole's_capture_is": {"inverted": "HSE06, DD-r²SCAN, HISS and r²SCAN"}, "range_of_λ_among_the_hybrids_as_percent_of_its_mean": 4}, "atoms_in_HSE06": {"orbital_that_takes_the_carrier": "By Löwdin's projections at x = 0.43 and one k-point, which can make like atoms differ, it has 38% on Ge1 (mostly p), 16% on Al3 (mostly p), 10% on Al1 (mostly p), 7% on O4 (mostly p) and 7% on O1 (mostly p), and 1% on the half of the atoms that is furthest from the defect.", "bonds_and_near_distances_that_change_most_Å_from_-1_to_-2": ["O2–Ge1 2.151 → 2.640", "O4–Ge1 2.294 → 2.684", "O1–Ge1 2.091 → 2.403", "Al3–O5 1.986 → 2.191", "O3–Ge1 2.257 → 2.123", "Al1–O6 2.007 → 1.875"], "columns": "atom | place at x = 0, in Å from the defect's middle | move to x = 1, in Å | moments at x = 0 and 1, in μB", "nearest_atoms": ["Ge1 | 0.31 -0.65 -0.25 | -0.47 0.56 0.18 | 0.00 0.48", "Al1 | -1.92 0.58 1.07 | -0.18 -0.13 0.08 | 0.00 0.05", "Al2 | 0.38 1.93 1.55 | 0.03 0.06 -0.01 | 0.00 0.05", "Al3 | 0.43 1.96 -1.12 | 0.17 -0.12 -0.08 | 0.00 0.05", "O1 | -0.66 -2.42 0.29 | 0.00 0.01 0.01 | 0.00 0.09", "O2 | 2.36 -0.96 0.30 | -0.07 -0.02 -0.02 | 0.00 0.06", "O3 | -1.12 -0.86 -1.99 | 0.04 0.10 0.13 | 0.00 0.02", "O4 | 1.15 0.54 -2.02 | 0.14 0.02 -0.21 | 0.00 0.00", "O5 | -0.30 3.22 0.23 | 0.01 -0.02 0.05 | 0.00 0.03", "O6 | -3.41 0.54 2.42 | -0.04 -0.01 0.03 | 0.00 0.00"]}, "curves_in_HSE06": {"columns": "x | Q in u½Å | the cell's energy in eV above its own minimum, of Ge_Al–v_O(-1) | of Ge_Al–v_O(-2). Brackets mark a point that the curve leaves out, as one charge's electrons are changing their state there or before it, and a dash one that wasn't obtained.", "points": ["-0.79 | -5.65 | 2.613 | –", "-0.58 | -4.19 | 1.407 | –", "-0.38 | -2.77 | 0.605 | –", "-0.19 | -1.37 | 0.146 | (2.361)", "0.00 | 0.00 | 0.000 | 1.740", "0.14 | 1.03 | 0.080 | 1.226", "0.29 | 2.06 | 0.313 | 0.825", "0.43 | 3.09 | 0.680 | 0.561", "0.57 | 4.12 | 1.082 | 0.428", "0.71 | 5.14 | 1.217 | 0.301", "0.86 | 6.17 | (1.176) | 0.088", "1.00 | 7.20 | (1.216) | 0.000", "1.18 | 8.52 | (1.508) | 0.153", "1.36 | 9.82 | (2.064) | 0.598", "1.56 | 11.22 | (2.942) | 1.390", "1.77 | 12.74 | (4.193) | 2.581"]}, "host_crystal": {"primitive_cell_Å": ["-4.7596 0.0000 0.0000", "2.3798 -4.1219 0.0000", "-2.3798 1.3740 4.3321"], "supercell_matrix": [[-2, -3, -1], [0, 2, -1], [3, 0, -1]], "nearest_image_Å": 12.7, "means_over_directions_in_r²SCAN": {"optical_permittivity": 3.1, "static_permittivity": 10.1, "mean_longitudinal_optical_phonon_meV": 108}, "masses_of_one_band_and_valley_in_HSE06": {"electron": {"density_of_states": 0.38, "harmonic_mean": 0.38}, "hole": {"density_of_states": 2.1, "harmonic_mean": 0.9}}}, "notes_on_the_results": {"notes_with_values_in_HSE06_unless_they_name_another_method": ["At the other charge's structure Ge_Al–v_O(-1) has a lower electronic state than the one whose values are given: by 0.09 eV in DD-r²SCAN (net spin 0 μB) and 0.09 eV in r²SCAN (net spin 0 μB).", "When the lowest Ge_Al–v_O(-2) was given a hole, it relaxed to a state 0.10 eV above the lowest Ge_Al–v_O(-1).", "In HSE06, DD-r²SCAN, HISS and r²SCAN the level stops moving along the line before it reaches the valence band. An excited state, which an extended curve may follow, or other motions could still take it there, so this doesn't show that holes are captured slowly.", "In HSE06, HISS and r²SCAN the carrier changes its orbital on the defect between the minima. The curves keep to one orbital, so barriers beyond that change are less sure.", "In HSE06, DD-r²SCAN, HISS and r²SCAN an atom moves by over 0.6 Å, so one straight vibration describes the change only roughly."]}, "run_times": ["HSE06 relaxation and search for lower electronic states in our DFT code, 4 runs (189 atoms): 22 to 32 s each on one H100.", "HSE06 in our DFT code: both charges' relaxations, the points of both curves, and the searches for lower electronic states (189 atoms): 190 s on one H100.", "HSE06 relaxation of the perfect supercell, and band edges in the primitive cell, in our DFT code (190 atoms): 22 s on one H200.", "HSE06 electron–phonon couplings with the band edges in our DFT code (189 atoms): 104 s on one H100.", "DD-r²SCAN in our DFT code: both charges' relaxations, the points of both curves, and the searches for lower electronic states (189 atoms): 266 s on one H100.", "DD-r²SCAN relaxation of the perfect supercell, and band edges in the primitive cell, in our DFT code (190 atoms): 14 s on one H200.", "HISS in our DFT code: both charges' relaxations, the points of both curves, and the searches for lower electronic states (189 atoms): 232 s on one H100.", "HISS relaxation of the perfect supercell, and band edges in the primitive cell, in our DFT code (190 atoms): 28 s on one H200.", "r²SCAN in our DFT code: both charges' relaxations, the points of both curves, and the searches for lower electronic states (189 atoms): 848 s on 32 vCPUs (AMD EPYC 9755).", "r²SCAN relaxation of the perfect supercell, and band edges in the primitive cell, in our DFT code (190 atoms): 12 s on 32 vCPUs (AMD EPYC)."]}